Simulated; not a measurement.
{"series": "Non-metal atoms through monolayer h-BN with a six-atom hole (one ring)", "what_changes": "the atom", "about": "These values are gathered from the members' own records, and the series may have further members that aren't given here. A pair of members is compared in the methods that have both. The methods disagree on it if two put it in opposite orders, each by more than any stated margin, and it's otherwise too close to tell if one is within that margin. Signs are counted likewise. A percentage is null where the mean size is within the margin. Agreement between methods doesn't show that they're right.", "quantities": [{"quantity": "the barrier for one neutral atom to pass through, from where it lands on the upper face (0 where it falls into the opening; a low one can hide a deep trap, as it leaves out the energy to get away), in eV", "methods_and_checks": ["Plane-wave PAW DFT in VASP 6.6.1, on a neutral, free-standing sheet. r²SCAN+rVV10 (in TaS₂ and NbS₂, rev-vdW-DF2) relaxed the minima and paths, which the learned potential PET-MAD-S 1.6 proposed, and the other functionals are single points at its structures. Energies are static, with no zero-point terms. This kind missed its only measured barrier: r²SCAN+rVV10 gives 4.2 eV for H through flat graphene, four times the 1.0 eV that one lab infers for it (Sun et al., arXiv:1912.09220), perhaps of another process. H's binding to graphene is within 3% of a value inferred from its lifetime on graphite, and Si's bond in graphene's vacancy within 4% of its imaged length. Six of seven observed sites or moments are right. The exception is H on h-BN, which is seen on B in a thin film, and here rests unbonded. Nothing is checked for the chalcogenides, or for a barrier at a defect. The search can miss a lower path or minimum. Two random cases that were searched again, harder and from another seed, gave the same within 1 meV, which is too few to say how often. The cell's size is still untested for atoms. The other functionals are at the main one's lattice constant, so part of their spread is strain. In graphene and h-BN, RPBE gains about 0.8 eV for each Å by which the sheet's bonds lengthen in all, which can be most of a low barrier, and rev-vdW-DF2 a third of that. "], "members": [{"member": "H", "note": "From above the atom relaxes as far as it does from below, so no barrier was found on the way in. What holds it back is the depth of its minimum. In r²SCAN+rVV10 the opening holds the atom 3.6 eV more tightly than the perfect sheet's face does, so getting away costs more than passing.", "r²SCAN+rVV10": 0.0}, {"member": "B", "note": "From above the atom relaxes as far as it does from below, so no barrier was found on the way in. What holds it back is the depth of its minimum. In r²SCAN+rVV10 the opening holds the atom 6.1 eV more tightly than the perfect sheet's face does, so getting away costs more than passing. The guest is one of the sheet's own elements, so it can fill an empty site, or change places with one of the sheet's atoms. Only its own passage was searched, and such an exchange may be far easier, so no rate is given.", "r²SCAN+rVV10": 0.0}, {"member": "C", "note": "From above the atom relaxes as far as it does from below, so no barrier was found on the way in. What holds it back is the depth of its minimum. In r²SCAN+rVV10 the opening holds the atom 5.2 eV more tightly than the perfect sheet's face does, so getting away costs more than passing.", "r²SCAN+rVV10": 0.0}, {"member": "N", "note": "From above the atom relaxes as far as it does from below, so no barrier was found on the way in. What holds it back is the depth of its minimum. In r²SCAN+rVV10 the opening holds the atom 4.4 eV more tightly than the perfect sheet's face does, so getting away costs more than passing. The guest is one of the sheet's own elements, so it can fill an empty site, or change places with one of the sheet's atoms. Only its own passage was searched, and such an exchange may be far easier, so no rate is given.", "r²SCAN+rVV10": 0.0}, {"member": "O", "note": "From above the atom relaxes as far as it does from below, so no barrier was found on the way in. What holds it back is the depth of its minimum. In r²SCAN+rVV10 the opening holds the atom 3.9 eV more tightly than the perfect sheet's face does, so getting away costs more than passing.", "r²SCAN+rVV10": 0.0}, {"member": "F", "note": "In r²SCAN+rVV10 no hump of the path rises 0.02 eV over its highest minimum, so that minimum is given as its top. In r²SCAN+rVV10 the top lies 5.6 eV under the free atom, so the barrier and any rate are only those of moving between two bound sites, and not of getting free. In r²SCAN+rVV10 the opening holds the atom 3.9 eV more tightly than the perfect sheet's face does, so getting away costs more than passing.", "r²SCAN+rVV10": 0.0, "HSE06+D3(BJ)": 0.0, "rev-vdW-DF2": 0.0, "RPBE+D3(0)": 0.0}, {"member": "Si", "note": "From above the atom relaxes as far as it does from below, so no barrier was found on the way in. What holds it back is the depth of its minimum. In r²SCAN+rVV10 the opening holds the atom 5.8 eV more tightly than the perfect sheet's face does, so getting away costs more than passing.", "r²SCAN+rVV10": 0.0}, {"member": "P", "note": "From above the atom relaxes as far as it does from below, so no barrier was found on the way in. What holds it back is the depth of its minimum. In r²SCAN+rVV10 the opening holds the atom 5.4 eV more tightly than the perfect sheet's face does, so getting away costs more than passing.", "r²SCAN+rVV10": 0.0}, {"member": "S", "note": "From above the atom relaxes as far as it does from below, so no barrier was found on the way in. What holds it back is the depth of its minimum. In r²SCAN+rVV10 the opening holds the atom 5.2 eV more tightly than the perfect sheet's face does, so getting away costs more than passing.", "r²SCAN+rVV10": 0.0}, {"member": "Cl", "note": "From above the atom relaxes as far as it does from below, so no barrier was found on the way in. What holds it back is the depth of its minimum. In r²SCAN+rVV10 the opening holds the atom 3.2 eV more tightly than the perfect sheet's face does, so getting away costs more than passing.", "r²SCAN+rVV10": 0.0}, {"member": "Se", "note": "From above the atom relaxes as far as it does from below, so no barrier was found on the way in. What holds it back is the depth of its minimum. In r²SCAN+rVV10 the opening holds the atom 5.1 eV more tightly than the perfect sheet's face does, so getting away costs more than passing.", "r²SCAN+rVV10": 0.0}, {"member": "Br", "note": "From above the atom relaxes as far as it does from below, so no barrier was found on the way in. What holds it back is the depth of its minimum. In r²SCAN+rVV10 the opening holds the atom 2.9 eV more tightly than the perfect sheet's face does, so getting away costs more than passing.", "r²SCAN+rVV10": 0.0}]}, {"quantity": "the atom's binding energy in the deepest minimum that was found at the opening with the sheet's atoms in their places, from the free atom (positive where it binds), in eV", "methods_and_checks": ["Plane-wave PAW DFT in VASP 6.6.1, on a neutral, free-standing sheet. r²SCAN+rVV10 (in TaS₂ and NbS₂, rev-vdW-DF2) relaxed the minima and paths, which the learned potential PET-MAD-S 1.6 proposed, and the other functionals are single points at its structures. Energies are static, with no zero-point terms. This kind missed its only measured barrier: r²SCAN+rVV10 gives 4.2 eV for H through flat graphene, four times the 1.0 eV that one lab infers for it (Sun et al., arXiv:1912.09220), perhaps of another process. H's binding to graphene is within 3% of a value inferred from its lifetime on graphite, and Si's bond in graphene's vacancy within 4% of its imaged length. Six of seven observed sites or moments are right. The exception is H on h-BN, which is seen on B in a thin film, and here rests unbonded. Nothing is checked for the chalcogenides, or for a barrier at a defect. The search can miss a lower path or minimum. Two random cases that were searched again, harder and from another seed, gave the same within 1 meV, which is too few to say how often. The cell's size is still untested for atoms. The other functionals are at the main one's lattice constant, so part of their spread is strain. In graphene and h-BN, RPBE gains about 0.8 eV for each Å by which the sheet's bonds lengthen in all, which can be most of a low barrier, and rev-vdW-DF2 a third of that. "], "members": [{"member": "H", "r²SCAN+rVV10": 3.71, "HSE06+D3(BJ)": 3.7, "rev-vdW-DF2": 3.64, "RPBE+D3(0)": 3.49}, {"member": "B", "r²SCAN+rVV10": 6.69, "HSE06+D3(BJ)": 6.67, "rev-vdW-DF2": 6.7, "RPBE+D3(0)": 6.49}, {"member": "C", "r²SCAN+rVV10": 6.29, "HSE06+D3(BJ)": 6.32, "rev-vdW-DF2": 6.36, "RPBE+D3(0)": 6.15}, {"member": "N", "r²SCAN+rVV10": 4.63, "HSE06+D3(BJ)": 4.73, "rev-vdW-DF2": 5.12, "RPBE+D3(0)": 4.92}, {"member": "O", "r²SCAN+rVV10": 5.42, "HSE06+D3(BJ)": 5.31, "rev-vdW-DF2": 5.93, "RPBE+D3(0)": 5.53}, {"member": "F", "r²SCAN+rVV10": 5.57, "HSE06+D3(BJ)": 5.17, "rev-vdW-DF2": 5.77, "RPBE+D3(0)": 5.39}, {"member": "Si", "r²SCAN+rVV10": 6.54, "HSE06+D3(BJ)": 6.66, "rev-vdW-DF2": 6.65, "RPBE+D3(0)": 6.36}, {"member": "P", "r²SCAN+rVV10": 5.53, "HSE06+D3(BJ)": 5.62, "rev-vdW-DF2": 5.66, "RPBE+D3(0)": 5.36}, {"member": "S", "r²SCAN+rVV10": 5.9, "HSE06+D3(BJ)": 5.99, "rev-vdW-DF2": 6.07, "RPBE+D3(0)": 5.77}, {"member": "Cl", "r²SCAN+rVV10": 3.88, "HSE06+D3(BJ)": 3.73, "rev-vdW-DF2": 3.97, "RPBE+D3(0)": 3.69}, {"member": "Se", "r²SCAN+rVV10": 5.53, "HSE06+D3(BJ)": 5.58, "rev-vdW-DF2": 5.67, "RPBE+D3(0)": 5.34}, {"member": "Br", "r²SCAN+rVV10": 3.47, "HSE06+D3(BJ)": 3.37, "rev-vdW-DF2": 3.53, "RPBE+D3(0)": 3.23}], "agreement": {"margin": 0.1, "all methods": {"on_each_member's_sign": {"agree": 12, "disagree": 0}, "on_each_pair's_order": {"agree": 58, "disagree": 4, "too_close_to_tell": 4}}, "HSE06+D3(BJ) against r²SCAN+rVV10": {"on_each_member's_sign": {"agree": 12, "disagree": 0}, "on_each_pair's_order": {"agree": 60, "disagree": 1, "too_close_to_tell": 5}, "mean_difference": -0.0258, "mean_absolute_difference_as_percent_of_the_mean_size": 2.0, "mean_absolute_difference_in_changes_between_members_as_percent_of_their_mean_size": 12.5}, "rev-vdW-DF2 against r²SCAN+rVV10": {"on_each_member's_sign": {"agree": 12, "disagree": 0}, "on_each_pair's_order": {"agree": 59, "disagree": 3, "too_close_to_tell": 4}, "mean_difference": 0.159, "mean_absolute_difference_as_percent_of_the_mean_size": 3.2, "mean_absolute_difference_in_changes_between_members_as_percent_of_their_mean_size": 14.6}, "RPBE+D3(0) against r²SCAN+rVV10": {"on_each_member's_sign": {"agree": 12, "disagree": 0}, "on_each_pair's_order": {"agree": 60, "disagree": 3, "too_close_to_tell": 3}, "mean_difference": -0.12, "mean_absolute_difference_as_percent_of_the_mean_size": 3.5, "mean_absolute_difference_in_changes_between_members_as_percent_of_their_mean_size": 11.4}}}]}